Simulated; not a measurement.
{"formula": "KZnSbSe3", "space_group": "P2_1/m", "property": "Mössbauer parameters", "of": {"nucleus": "121Sb"}, "method": {"name": "r²SCAN+rVV10", "program": "dft", "known_error": "In our tests its isomer shifts missed 16 measured ones by 0.5 mm/s on average, and its quadrupole couplings missed 83 measured ones of various elements, three of them Sb's, by 10% in the median."}, "notes": ["The parameters are for atoms at rest. Velocities are for the γ ray of 37.13 keV. The coupling is eQVzz, for the ground level's tabulated quadrupole moment Q of −543 mb (Stone, IAEA, INDC(NDS)-0833, 2021).", "The isomer shift is against InSb, from the density at the nucleus by a straight line that is fitted to the measured shifts of 16 sites. In our tests that line put InSb itself at +0.47 mm/s, and not at zero. How well it ranks similar crystals hasn't been tested.", "Spin–orbit coupling is left out, which can move the gradients at and beside Sb. In our tests it moved some heavy elements' by next to nothing, and Bi's in Bi₂Se₃ by over half.", "The remaining notes are on the crystal's structure and ground state.", "The gap in r²SCAN+rVV10 is typically 20 to 30% too narrow, by our tests."], "values": {"sites": {"Sb": {"isomer_shift_mm_per_s": -7.25, "quadrupole_coupling_mm_per_s": 5.97, "Vzz_1e21_V_per_m2": -13.6, "asymmetry": 0.11, "Vzz_axis": "towards a neighbouring Se"}}}, "structure": {"cell": {"a": 9.195, "b": 4.083, "c": 9.534, "beta": 102.94}, "sites": [["K", "2e", 0.1755, 0.25, 0.2266], ["Zn", "2e", 0.0878, 0.25, 0.6035], ["Sb", "2e", 0.6572, 0.25, 0.1356], ["Se", "2e", 0.1295, 0.25, 0.8675], ["Se", "2e", 0.5722, 0.25, 0.8559], ["Se", "2e", 0.8117, 0.25, 0.4909]], "relaxed_in": "r²SCAN+rVV10", "starting_structure": "a calculated one from the Alexandria database"}, "ground_state": {"method": "r²SCAN+rVV10", "program": "dft", "energy_above_hull_meV_per_atom": 34, "magnetic_order": "none"}, "notes_on_the_results": {"notes": ["By Löwdin's projections, Sb's valence shell holds 1.92 s and 2.42 p electrons, of which the p orbital along the axis of Vzz holds 0.85 electrons, and the two across it 0.79 each on average. These counts move charge from anions to cations, so they compare only between sites with like neighbours, and to about 0.03 electron. In our tests an imbalance of under 0.2 electron followed the gradient poorly. In a few test crystals an s electron was worth about −19 mm/s of shift, and a p electron +1."]}, "run_times": {"this_property": ["r²SCAN+rVV10 single point with electric field gradients (12 atoms, 120 k-points): 15 s on 16 vCPUs (Intel Xeon).", "r²SCAN+rVV10 single point (12 atoms, 120 k-points): 15 s on 16 vCPUs (Intel Xeon).", "Together these used 8.0 vCPU-minutes."]}}